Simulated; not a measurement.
{"formula": "K6SBr2Cl2", "space_group": "C2/m", "property": "spin–orbit splittings at the band edges", "method": {"name": "r²SCAN with spin–orbit coupling", "program": "dft", "known_error": "In our tests on 11 semiconductors with no atom heavier than tellurium, r²SCAN's split-off energies were typically 5% under the measured ones (in Carrier and Wei, arXiv:cond-mat/0403409), while its gaps are usually too narrow, and its spin splittings have had only one test against measurement (Sakano et al., arXiv:1205.3005)."}, "notes": ["The bands, and so the gap, were made self-consistent with spin–orbit coupling, with no atom moved.", "The crystal has an inversion, which with time reversal keeps every level twofold, so no band's spins are split.", "Coordinates of k are in the reciprocal axes of the conventional cell.", "The remaining notes are on the crystal's structure and ground state.", "The gap in r²SCAN+rVV10 is typically 20 to 30% too narrow, by our tests."], "values": {"r²SCAN_gap_without_the_coupling_eV": 2.3, "r²SCAN_gap_with_the_coupling_eV": 2.3, "valence_top_at": "zone-boundary point k = (0, 1, 0)", "conduction_bottom_at": "Γ", "valence_spin_splitting_meV": 0, "valence_spin_splitting_coefficient_α_eV_Å": 0, "conduction_spin_splitting_meV": 0, "conduction_spin_splitting_coefficient_α_eV_Å": 0}, "structure": {"cell": {"a": 7.926, "b": 13.602, "c": 7.936, "beta": 110.09}, "sites": [["K", "4i", 0.2299, 0, 0.7723], ["K", "8j", 0.2244, 0.1704, 0.2151], ["S", "2a", 0, 0, 0], ["Br", "4h", 0, 0.1763, 0.5], ["Cl", "4g", 0, 0.3425, 0]], "relaxed_in": "r²SCAN+rVV10", "starting_structure": "a calculated one from the Alexandria database"}, "ground_state": {"method": "r²SCAN+rVV10", "program": "dft", "energy_above_hull_meV_per_atom": 64, "magnetic_order": "none"}, "notes_on_the_results": {"notes": ["Without the coupling, the valence edge at the zone-boundary point k = (0, 1, 0) has three levels within 153 meV. With it, the second pair of levels there lies 108 meV lower than the first, and the third 168 meV lower. The closest fit to one threefold level has a split-off energy of 56 meV. That doesn't count as a value, since unrelated levels can fit an energy so far under their spread by chance.", "Without the coupling, the conduction edge isn't a threefold level that lies clear of the other bands, so it gets no split-off energy."]}, "run_times": {"this_property": ["r²SCAN single point, 2 runs (11 atoms): 9 s (3×3×3 k-mesh) and 23 s (96 k-points) on 4 vCPUs (Intel Xeon).", "r²SCAN single point with band energies (11 atoms, 3×3×3 k-mesh, bands at 80 k-points): 10 s on 16 vCPUs (Intel Xeon).", "r²SCAN single point with band energies (11 atoms, 3×3×3 k-mesh, bands at 18 k-points): 15 s on 4 vCPUs (Intel Xeon).", "r²SCAN+SOC single point with band energies (11 atoms, 3×3×3 k-mesh, with a search for the band edges over many further k-points): 18 s on 16 vCPUs (Intel Xeon).", "Together these used 11 vCPU-minutes."]}}